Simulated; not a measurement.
{"formula": "TbIr2Ge2", "space_group": "P4/nmm", "property": "plasma frequency and Fermi velocity", "method": {"name": "r²SCAN", "program": "Our DFT code and BoltzTraP2 26.3.1", "known_error": "In our tests on 28 metals, its plasma frequencies missed the measured ones by 13% in the median and were mostly too high, most of all in the magnets Fe and FeSn, at 1.7 and 2.6 times the measured."}, "notes": ["BoltzTraP2 interpolated the bands from 288 irreducible k-points. The sums over the Fermi surface are at 300 K, without spin–orbit coupling. The plasma frequency is Drude's, unscreened. All electrons are taken to have one mean free path λ, which isn't calculated. Correlations that make electrons heavier are left out.", "The remaining notes are on the crystal's structure and ground state.", "Tb is calculated as trivalent, with its 4f electrons held in the core, so their moment and levels are left out. Its PAW file is pslibrary's, regenerated with an added f projector that was set by agreement with VASP.", "The ground state's values with spin–orbit coupling are our DFT code's without it, plus the changes that VASP finds in r²SCAN, since our DFT code can't add it with our PAW files that hold 4f electrons in the core."], "values": {"plasma_frequency_eV": 4.02, "rms_fermi_velocity_1e5_m_per_s": 5.0, "resistivity_times_mean_free_path_1e-16_ohm_m2": 16.3, "lowest_plasma_frequency_eV": 2.17, "highest_plasma_frequency_eV": 4.67, "resistivity_times_mean_free_path_along_best_axis_1e-16_ohm_m2": 12.3, "resistivity_times_mean_free_path_along_worst_axis_1e-16_ohm_m2": 46.9}, "structure": {"origin_choice": 2, "cell": {"a": 4.199, "c": 10.056}, "sites": [["Tb", "2c", 0.25, 0.25, 0.2531], ["Ir", "2a", 0.75, 0.25, 0], ["Ir", "2c", 0.25, 0.25, 0.6292], ["Ge", "2b", 0.75, 0.25, 0.5], ["Ge", "2c", 0.25, 0.25, 0.8679]], "relaxed_in": "r²SCAN", "starting_structure": "a calculated one from the Materials Project"}, "ground_state": {"method": "r²SCAN", "program": "our DFT code", "energy_above_hull_meV_per_atom": 3, "magnetic_order_without_4f_moments": "none"}, "notes_on_the_results": {"notes": ["The plasma frequency is 4.67 eV in the ab plane and 2.17 along c, with a root mean square of 4.02. On their own k-mesh, these sums have 0.44 states per eV and atom at the Fermi level.", "The resistivity times λ is 12.3 × 10⁻¹⁶ Ω m² in the ab plane and 46.9 along c, with a harmonic mean of 16.3."]}, "run_times": {"this_property": ["Our DFT code, r²SCAN single point with band energies (10 atoms, 256 k-points, bands at 50 k-points): 21 s on 4 vCPUs (AMD EPYC).", "Our DFT code, r²SCAN single point with band energies, 4 runs (10 atoms, 256 k-points): from 11 s (bands at 126 k-points) to 14 s (bands at 320 k-points) on 16 vCPUs (AMD EPYC), summing to 50 s.", "BoltzTraP2, band interpolation and Boltzmann transport, 3 runs (10 atoms, 7 bands): from 3 s (50 irreducible k-points) to 4 s (288 irreducible k-points) on 4 vCPUs (Intel Xeon), summing to 11 s.", "Together these used 15 vCPU-minutes."]}}